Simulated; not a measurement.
{"formula": "Sc3Pd2", "space_group": "P4/mmm", "property": "relaxed structure and formation energy", "method": {"name": "r²SCAN", "program": "dft", "known_error": "On alloys and other crystals with few anions or none in our tests, it missed measured formation enthalpies by 0.05 eV per atom and volumes by 1.5% on average. Its competing phases and elements may have used any of our builds. Put on one zero, their energies agreed within 0.13 meV per atom in nine of ten, but about one magnetic run in fifty ended in another state."}, "notes": ["A learned potential took the relaxation's first steps, and DFT finished it. No distortion of lower symmetry was looked for, except any that an order of spins or orbitals brings, so the crystal may be unstable against one.", "The hull is built from a list of measured and predicted phases of these elements, in the same method. Most of those were relaxed by a learned potential and then loosely by DFT, which in a few left the potential's cell as it was.", "In our tests the cohesive energies of 22 transition metals missed by 0.4 eV per atom on average, and a compound carries its elements' errors in proportion.", "The states at the Fermi level are averaged over about 0.1 eV.", "A label such as Sc1 counts that element's sites, in the structure's order.", "The formation energy is relative to hcp Sc (ferromagnetic in r²SCAN, unlike the real metal; the moments lower that metal by about 40 meV per Sc atom) and fcc Pd (ferromagnetic in r²SCAN, unlike the real metal; the moments lower that metal by about 10 meV per Pd atom).", "r²SCAN can give a metal moments that are too large, or that the real one lacks, and can choose the wrong order."], "structure": {"cell": {"a": 3.302, "c": 17.754}, "sites": [["Sc", "1a", 0, 0, 0], ["Sc", "1d", 0.5, 0.5, 0.5], ["Sc", "2g", 0, 0, 0.1854], ["Sc", "2g", 0, 0, 0.369], ["Pd", "2h", 0.5, 0.5, 0.0937], ["Pd", "2h", 0.5, 0.5, 0.2788]], "relaxed_in": "r²SCAN", "before_relaxation": {"source": "a calculated one from the Alexandria database", "space_group": "P4/mmm", "cell": {"a": 3.276, "c": 18.144}, "sites": [["Sc", "1a", 0, 0, 0], ["Sc", "1d", 0.5, 0.5, 0.5], ["Sc", "2g", 0, 0, 0.1872], ["Sc", "2g", 0, 0, 0.3721], ["Pd", "2h", 0.5, 0.5, 0.0935], ["Pd", "2h", 0.5, 0.5, 0.2778]]}}, "values": {"formation_energy_eV_per_atom": -0.712, "energy_above_hull_meV_per_atom": 49, "cohesive_energy_eV_per_atom": 4.77, "band_gap_eV": 0.0, "states_at_fermi_level_per_eV_per_atom": 0.66, "unenhanced_sommerfeld_coefficient_mJ_per_K2_per_mol_of_atoms": 1.56, "density_g_per_cm3": 5.96, "volume_Å3_per_atom": 19.36, "magnetic_order": "antiferromagnetic", "kind_of_order_is_decided_in_this_method": true, "net_moment_μB_per_formula_unit": 0.0, "dimensions_of_bonding": 3, "is_polar": false, "nearest_neighbours_Å": {"Sc–Pd": 2.83, "Sc–Sc": 3.26}, "neighbours": {"Sc1": "8 Pd at 2.87 Å and 6 Sc (2 at 3.29 and 4 at 3.30 Å)", "Sc2": "12 Sc at 3.30 Å [cuboctahedron]", "Sc3": "8 Pd (4 at 2.85 and 4 at 2.86 Å) and 6 Sc (1 at 3.26, 1 at 3.29 and 4 at 3.30 Å)", "Sc4": "4 Pd at 2.83 Å and 9 Sc (1 at 3.26 and 8 at 3.30 Å)", "Pd1": "8 Sc (4 at 2.85 and 4 at 2.87 Å) and 6 Pd (1 at 3.29, 4 at 3.30 and 1 at 3.33 Å)", "Pd2": "8 Sc (4 at 2.83 and 4 at 2.86 Å) and 5 Pd (1 at 3.29 and 4 at 3.30 Å)"}, "lowest_mixture_of_other_formulas": [{"formula": "Sc2Pd", "space_group": "Fd-3m", "share_of_atoms": 0.6, "formation_energy_eV_per_atom": -0.662, "structure_is_from": "the Materials Project"}, {"formula": "ScPd", "space_group": "Pm-3m", "share_of_atoms": 0.4, "formation_energy_eV_per_atom": -0.908, "structure_is_from": "the Materials Project"}], "energy_above_that_mixture_meV_per_atom": 49}, "notes_on_the_results": {"notes": ["Another structure of this formula, one built by analogy with a form of Y₃Pd₂, in space group R-3, lies 12 meV per atom above the crystal."]}, "run_times": {"relaxation_and_ground_state": ["The learned potential PET-MAD, first guess at the structure, which DFT may not use (10 atoms): 11 s on 4 vCPUs (AMD EPYC).", "r²SCAN single point, 9 runs (10 atoms): from 11 s (162 k-points, light settings) to 28 s (162 k-points, spin-polarised, light settings) on 4 vCPUs (AMD EPYC), summing to 2.9 min.", "r²SCAN single point, 8 runs (spin-polarised): from 12 s (10 atoms, 484 k-points) to 3.7 min (40 atoms, 72 k-points, light settings) on 16 vCPUs (AMD EPYC), summing to 7.6 min.", "r²SCAN relaxation, 2 runs (spin-polarised): 19 s (10 atoms, 256 k-points, 5 steps) and 73 s (20 atoms, 242 k-points, 4 steps) on 16 vCPUs (AMD EPYC).", "r²SCAN single point, 4 runs (20 atoms, spin-polarised, light settings): from 39 s to 2.6 min (both of those: 98 k-points) on 16 vCPUs (AMD EPYC), summing to 4.7 min.", "r²SCAN single point (20 atoms, 81 k-points, spin-polarised, light settings): 92 s on 4 vCPUs (AMD EPYC).", "r²SCAN single point with band energies (20 atoms, 242 k-points, bands at 108 k-points, spin-polarised): 89 s on 16 vCPUs (AMD EPYC).", "Together these used 4.4 vCPU-hours."]}}